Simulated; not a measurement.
{"formula": "Ti3CoRh2", "space_group": "P4/mmm", "property": "altermagnetism and spin splitting", "method": {"name": "r²SCAN", "program": "dft", "known_error": "Its classing of a given order agreed with a second analysis for all 137 antiferromagnets in our tests, so it is as sure as the calculated order and structure."}, "notes": ["The remaining notes are on the crystal's structure and ground state.", "r²SCAN puts the magnetic metals Cr, Fe and Co too low in energy beside many of their compounds, so one that has been made can seem unstable, most of all where that element is among its competing phases.", "r²SCAN can give a metal moments that are too large, or that the real one lacks, and can choose the wrong order."], "values": {"is_altermagnet": false, "largest_spin_moment_within_a_sphere_μB": 1.59}, "structure": {"cell": {"a": 3.04, "c": 9.287}, "sites": [["Ti", "1a", 0, 0, 0], ["Ti", "2g", 0, 0, 0.3424], ["Co", "1d", 0.5, 0.5, 0.5], ["Rh", "2h", 0.5, 0.5, 0.1686]], "relaxed_in": "r²SCAN", "starting_structure": "a calculated one from the Alexandria database"}, "ground_state": {"method": "r²SCAN", "program": "dft", "energy_above_hull_meV_per_atom": 10, "magnetic_order": "antiferromagnetic"}, "notes_on_the_results": {"notes": ["In the calculated order, spins are parallel out to 9.12 Å, and opposed in all of the Co–Co pairs at 9.29 Å and in none at 9.61 Å. The real crystal's pattern can be another.", "It isn't an altermagnet, since a translation takes one spin's atoms to the other's, which makes the two spins' bands the same at every k-point. None of the orders that were searched is one."]}}